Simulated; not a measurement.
{"fragment": "CH3CCHCCH", "formula": "C5H5", "face": "NiAl(100)", "about": "Part of a network of reactions for the thermal atomic layer deposition of NiAl on itself. The slab was cut from the crystal at rev-vdW-DF2's lattice (a = 2.881 Å), and is 8.6 Å thick, with its lowest 57% of atoms held and Al outermost. In rev-vdW-DF2 its surface energy is 26% above that of the lowest face that was tried, (110), at chemical potentials midway between those of the film's equilibria with its two neighbouring solids. In rev-vdW-DF2's tests of this slab with Cl, CO and an adatom, a finer k-mesh than the energies' moved an energy of adsorption by up to 0.02 eV (1.4%), a wider cell (where the site was the same) by 0.007 eV (0.4%), and more held layers by 0.03 eV (1.9%), where the percentages are of those energies' mean size.", "method": "Plane-wave PAW DFT. rev-vdW-DF2 made the structures and vibrations, from starts that learned potentials proposed, and r²SCAN+rVV10, optB88-vdW and RPBE are single points on those structures. optB88-vdW is close kin to rev-vdW-DF2, so their agreement shows little, and RPBE has no dispersion, so it binds large fragments too weakly. A star marks what is adsorbed. Each fragment is alone in its cell on a clean face, where a film that grows is crowded and rough. Energies are electronic, with no zero-point energy unless they say so. The slab is Al48Ni36, with its lowest 48 atoms held, in a cell of 1.00 nm² by 25 Å, with a dipole correction. Its k-mesh is 2×2 shifted for structures and 3×3 shifted for energies, which are extrapolated from a Gaussian smearing of 0.2 eV. Each energy had a search for lower electronic states. rev-vdW-DF2's also tested for a magnet, and the other methods have spin only where it found one. Free molecules and solids were relaxed in rev-vdW-DF2 too, in cells and meshes of their own, and each method has one cutoff for them and the slab. Atoms count as bonded within 1.22 times the sum of their covalent radii plus 0.1 Å, and hollows of different stacking aren't told apart. Wavenumbers are with the slab held still, so by the reduced mass the stretch of a bond to one of its atoms is too low, by up to about half where that atom is much the lighter.", "search": "The learned potential PET-MAD relaxed 112 starts, which were made by docking it at random sites. It then tried 96 changes to the lowest. Another learned potential relaxed 144 more starts. DFT relaxed 4 of the proposed structures.", "known_errors": ["Against 9 binding energies of H, O and small molecules on Ru, Rh and Ir, derived from measurements, the mean absolute error was 0.33 eV (29% of the mean size) in rev-vdW-DF2, 0.49 (43%) in r²SCAN+rVV10, 0.33 (29%) in optB88-vdW and 0.29 (25%) in RPBE. In rev-vdW-DF2, all of them were too strong. RPBE's error is mostly that of NH₃ and two alkanes, which it binds too weakly or not at all. In rev-vdW-DF2, 7 differences between them of over 0.2 eV (0.61 on average) were 25% off, and 100% had the right sign. So rev-vdW-DF2 missed our pass mark (0.2 eV and 25%, with differences under 50% off and 85% right in sign). Trends between faces are barely tested. No measured case had a halogen, a precursor or a large ligand, or was on Mo or a compound.", "A random 75 early fragments were searched again, about three times as hard and from another seed. In rev-vdW-DF2 that found a state over 0.1 eV lower (3% of a mean formation energy) in 6 of them, by at most 0.8 eV. The larger ones among them had had about 50 to 65 starts on PET-MAD, where later ones have 112."], "first_starts_that_became_something_else_on_PET-MAD": {"CH3CCCCH* + H*": 6, "cyclo[C(CH3)CHCCH]*": 2, "CH3C(CH)CCH*": 1, "cyclo[C(CH)C(CH3)CH]*": 1}, "formation_energy_eV": {"reaction": "5 CH4(g) → CH3CCHCCH* + 7.5 H2(g)", "rev-vdW-DF2": 4.32, "r²SCAN+rVV10": 5.03, "optB88-vdW": 4.15, "RPBE": 5.74, "range": "1.59 eV, 33% of their mean size (0.88 eV without RPBE)", "signs": "agree"}, "in_rev-vdW-DF2": {"bonded": "C to 2 Al (×3); C to 1 Al", "bonds_to_the_slab_Å": {"C1–Al(s)": [2.1, 2.11], "C3–Al(s)": [1.98, 2.15], "C4–Al(s)": [2.41], "C6–Al(s)": [2.1, 2.12]}, "own_bonds_Å": {"C1–C3": 1.51, "C3–C4": 1.41, "C4–C6": 1.5, "C6–C7": 1.54}, "bader_charge_e": -3.45, "bader_charges_e": {"C1": -1.18, "C3": -0.97, "C4": -0.18, "C6": -1.12, "C7": 0.03}, "work_function_eV": {"clean": 4.22, "with_it": 4.12}, "largest_move_of_a_slab_atom_Å": 0.31, "wavenumbers_cm-1": "125 138 229 243 248 320 345 406 451 469 514 563 701 855 880 919 998 1022 1063 1094 1223 1336 1356 1423 1439 2889 2894 2931 2935 2959", "poses_and_their_eV_above_it_on_the_structures_mesh": [["C to 2 Al (×3); C to 1 Al", 0.0], ["C to 2 Al (×3)", 0.21], ["C to 2 Al (×2); C to 1 Al", 0.28], ["C to 2 Al (×3); C to 1 Al", 0.28]], "structure_Å": "C1 0.00 0.00 1.49; H2 0.35 -0.08 2.54; C3 -1.34 0.68 1.31; C4 -1.97 1.76 1.95; H5 -1.49 2.22 2.84; C6 -3.32 2.35 1.63; C7 -3.99 2.89 2.90; H8 -4.27 2.07 3.59; H9 -4.92 3.45 2.67; H10 -3.33 3.57 3.46; Al(s) 1.48 0.63 0.13; Al(s) 0.01 -1.62 0.15; Al(s) -0.87 2.18 -0.14; Al(s) -2.38 -0.13 -0.17; Al(s) -3.18 3.78 0.10; Al(s) -4.61 1.52 0.17"}, "run_times": ["a search for a fragment's poses with the learned potential PET-MAD (94 atoms): 843 s on 16 vCPUs (Intel Xeon).", "relaxations with a learned potential, and not DFT (94 atoms): 9 s on one shared H100.", "rev-vdW-DF2 relaxation of a slab, 5 runs (84 to 94 atoms): 53 to 260 s each on 16 vCPUs (AMD EPYC, Intel Xeon).", "rev-vdW-DF2 single point on a slab, with a search for lower electronic states, 3 runs (84 to 94 atoms): 25 to 516 s each on 16 vCPUs (AMD EPYC, Intel Xeon).", "r²SCAN+rVV10 single point on a slab, with a search for lower electronic states, 2 runs (84 to 94 atoms): 153 to 214 s each on 16 vCPUs (Intel Xeon).", "optB88-vdW single point on a slab, with a search for lower electronic states, 2 runs (84 to 94 atoms): 37 to 39 s each on 16 vCPUs (AMD EPYC).", "RPBE single point on a slab, with a search for lower electronic states, 2 runs (84 to 94 atoms): 58 to 84 s each on 16 vCPUs (Intel Xeon).", "rev-vdW-DF2 force constants of an adsorbate by finite differences in the DFT code, 2 runs (94 atoms): 461 to 758 s each on 16 vCPUs (Intel Xeon)."]}